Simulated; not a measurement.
{"formula": "Al2CTe", "space_group": "I-42d", "property": "quasiparticle band gap", "method": {"name": "G₀W₀ from r²SCAN, without phonons or spin–orbit coupling, but for the values that name the coupling", "program": "dft", "known_error": "In our tests on 16 semiconductors with heavy atoms, none an oxide, G₀W₀ from r²SCAN missed the measured band gap by 0.2 eV on average without spin–orbit coupling, and by 0.13 with it."}, "notes": ["For the gap with spin–orbit coupling, each band edge is moved as the coupling moves it in r²SCAN.", "The DFT code gives the quasiparticle levels, and our own scripts extrapolate them in plane waves and k-points and interpolate them onto a denser mesh of k-points.", "Coordinates of k are in the reciprocal axes of the conventional cell."], "caution": "Some of these results are doubtful; see the notes after them.", "values": {"band_gap_eV": 1.72, "gap_type": "direct, or nearly so", "valence_top_at": "Γ", "conduction_bottom_at": "Γ", "least_direct_gap_eV": 1.72, "numerical_error_eV": 0.06, "quasiparticle_weight_at_valence_top": 0.78, "quasiparticle_weight_at_conduction_bottom": 0.8, "gap_between_the_same_states_in_r²SCAN_eV": 1.08, "gap_between_the_same_states_with_bare_exchange_eV": 6.4, "band_gap_with_spin_orbit_eV": 1.6, "gap_type_with_spin_orbit": "direct", "least_direct_gap_with_spin_orbit_eV": 1.6}, "structure": {"cell": {"a": 5.453, "c": 10.042}, "sites": [["Al", "8d", 0.1352, 0.25, 0.125], ["C", "4a", 0, 0, 0], ["Te", "4b", 0, 0, 0.5]], "relaxed_in": "r²SCAN", "starting_structure": "a calculated one from the Alexandria database"}, "ground_state": {"method": "r²SCAN", "program": "dft", "energy_above_hull_meV_per_atom": 103, "band_gap_eV": 1.08, "band_gap_with_spin_orbit_eV": 0.97, "magnetic_order": "none"}, "notes_on_the_results": {"notes": ["Other k-points, in another valley or along a flat band, lie so near an edge in energy that whether the gap is direct is too close to tell. Taken at face value, the valence band is 0.03 eV lower at a point near k = (0.2, 0, 0.33) than at Γ.", "On 75 k-points, with the screening and the empty bands cut off at 100 eV, G₀W₀'s gap is an unconverged 1.42 eV. Extrapolating the mesh, from 32 and 75 points, changes that by +0.01 eV. Extrapolating the basis, by runs with harder PAW files and cutoffs of up to 260 eV on a coarser mesh, and by a remainder that is fitted to higher cutoffs in small cells, changes it by +0.28 eV. The numerical error is about ±0.06 eV, mostly from the basis."]}, "run_times": {"this_property": ["G₀W₀@r²SCAN quasiparticle energies with their ground state, 6 runs (8 atoms): from 7 s (4 k-points, 365 bands, 100 eV screening cutoff) to 46 s (4 k-points, 1,464 bands, 260 eV screening cutoff) on 4 vCPUs (AMD EPYC), summing to 2.2 min.", "r²SCAN single point with band energies (8 atoms, 75 k-points, bands at 16 k-points): 7 s on 4 vCPUs (AMD EPYC).", "r²SCAN+SOC single point with band energies (8 atoms, 75 k-points, with a search for the band edges over many further k-points): 9 s on 16 vCPUs (AMD EPYC).", "Together these used 12 vCPU-minutes."]}}